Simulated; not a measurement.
{"formula": "Rb2NaUS4", "space_group": "P2/m", "property": "effective masses", "method": {"name": "r²SCAN+rVV10 without spin–orbit coupling or phonons, as the bare bands' conductivity masses, averaged over each edge's carriers at 300 K", "program": "The DFT code and BoltzTraP2 26.3.1"}, "notes": ["A carrier's mass is the harmonic mean over directions.", "The distance to the next band is the least at one k-point, among the states within 0.1 eV of the edge.", "The moments are held in their order, which a real crystal may have lost at 300 K. Another order, even of nearly the same energy, can halve or double a heavy mass.", "Values are capped at 50 mₑ. A heavier mass is only rough, and the interpolation's noise can make it far too light.", "In reality an actinide's 5f bands are much changed by spin–orbit coupling and by correlation, which are left out, so the figures for any edge that is made of them are only a rough guide.", "The remaining notes are on the crystal's structure and ground state.", "A partly filled 5f shell has several states in r²SCAN, and a calculation can end in one that is up to 0.1 eV per atom above the lowest, with another gap and another ranking of the magnetic orders.", "The ground state's moments on uranium are the spins alone, without the orbital moments that spin–orbit coupling brings. The real moments on uranium, and their order, may be quite different, or they may vanish.", "r²SCAN puts the filled 5f levels of uranium too high and the empty ones too low, so the real gap may be much wider than r²SCAN's.", "With spin–orbit coupling a gap in r²SCAN+rVV10 is usually too narrow, so it needn't be nearer the real one than the gap without.", "r²SCAN+rVV10 can choose the wrong magnetic order, or give one to a crystal that really has none."], "caution": "Some of these results are doubtful; see the notes after them.", "values": {"electron_mass_mₑ": 31, "electron_masses_by_direction_mₑ": {"along b": 13, "along a": "over 50", "normal to the ab plane": "over 50"}, "electron_density_of_states_mass_mₑ": 17, "effective_density_of_conduction_states_at_300_K_per_cm3": 1.8e+21, "distance_to_the_next_conduction_band_of_its_spin_eV": 0.0, "hole_mass_mₑ": "over 50", "hole_masses_by_direction_mₑ": {"along b": "over 50", "at 5° from a": "over 50", "at 5° from the normal to the ab plane": "over 50"}, "hole_density_of_states_mass_mₑ": 28, "effective_density_of_valence_states_at_300_K_per_cm3": 3.8e+21, "distance_to_the_next_valence_band_of_its_spin_eV": 0.24}, "structure": {"cell": {"a": 7.035, "b": 4.142, "c": 7.861, "beta": 107.27}, "sites": [["Rb", "1a", 0, 0, 0], ["Rb", "1e", 0.5, 0.5, 0], ["Na", "1f", 0, 0.5, 0.5], ["U", "1g", 0.5, 0, 0.5], ["S", "2m", 0.268, 0, 0.6922], ["S", "2n", 0.2895, 0.5, 0.3102]], "relaxed_in": "r²SCAN+rVV10", "starting_structure": "a calculated one from the Alexandria database"}, "ground_state": {"method": "r²SCAN+rVV10", "program": "dft", "energy_above_hull_meV_per_atom": 16, "magnetic_order": "antiferromagnetic"}, "notes_on_the_results": {"notes": ["Electrons: 13.0 mₑ along b, 63 along a and 390 normal to the ab plane, with a harmonic mean of 31.5. Their density-of-states mass, with all bands and valleys, is 17.2 mₑ. At the edge's own wavevector, the next band of its spin lies 0.33 eV higher. Among the states within 0.1 eV of the edge, that vertical distance falls to zero.", "Holes: 420 mₑ along b, 1400 at 5° from a and 3800 at 5° from the normal to the ab plane, with a harmonic mean of 880. Their density-of-states mass, with all bands and valleys, is 28.4 mₑ. At the edge's own wavevector, the next band of its spin lies 0.47 eV lower. Among the states within 0.1 eV of the edge, that vertical distance falls to about 0.24 eV.", "The gap of these bands, 1.13 eV, is well under HSE06's, 2.32, so their edges may be other states than the real ones, or have other shapes.", "The magnetic cell is twice as large as the crystal's primitive cell. That folds the bands, so the next band can be the same one, brought from another wavevector."], "on_the_method": {"known_error": "We have no test on magnets or on bands as narrow as its electrons' and holes', whose masses depend strongly on the functional, and whose real carriers often hop as small polarons."}}, "run_times": {"this_property": ["r²SCAN+rVV10 single point with band energies, 5 runs (16 atoms, 105 k-points, spin-polarised): from 20 s (bands at 1 k-point) to 98 s (bands at 320 k-points) on 16 vCPUs (Intel Xeon), summing to 4.7 min.", "BoltzTraP2, band interpolation and Boltzmann transport (16 atoms, 10 bands, 288 irreducible k-points): 4 s on 4 vCPUs (AMD EPYC).", "Together these used 76 vCPU-minutes."]}}